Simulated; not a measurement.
{"formula": "CeMn2UO8", "space_group": "I-4", "property": "magnetic ordering temperature, exchange couplings and magnons", "method": {"name": "r²SCAN+U (U = 1 eV on Ce, 1.7 eV on Mn and 1 eV on uranium) fit to collinear orders' energies, with a classical Monte Carlo", "program": "The DFT code and UppASD 6.0.2", "known_error": "On oxides and fluorides with a U it was mostly too low, and came within a quarter of the measured ordering temperature for 7 of 9 in our first test but only 1 of 11 in a second, where it gave 0.1 to 2 times the measured one, and it was far too high for a ferromagnetic iodide."}, "notes": ["The couplings are from the energies of collinear orders, with the relaxed crystal held. 15 runs were made, in cells of up to 24 atoms. The k-meshes have 60 to 128 points.", "The Curie–Weiss temperature is much rougher than an ordering temperature, and can have the wrong sign where couplings compete.", "A coupling's neighbours are the number of such pairs that an atom of its first site has, on average.", "With the same couplings, quantum spins S would have mean-field and Curie–Weiss temperatures (S + 1)/S times as large as these classical ones.", "With a U the couplings and magnons may still be too strong. Classical spins order too low, which can hide that in the temperature.", "An element's sites are numbered as they come in the structure.", "The values leave out spin–orbit coupling.", "The remaining notes are on the crystal's structure and ground state.", "In our tests on oxides, the gap in r²SCAN with a U missed measured ones by 0.5 eV on average, and was about as often too wide as too narrow.", "r²SCAN+U can choose the wrong magnetic order, or give one to a crystal that really has none."], "values": {"curie_temperature_K": 54, "mean_field_temperature_K": 64, "curie_weiss_temperature_K": 64, "model_keeps_the_order": true, "magnon_bandwidth_meV": 13, "spin_wave_stiffness_meV_Å2": 50, "exchange_stiffness_pJ_per_m": 1.1, "mean_spins_with_what_they_induce_μB": {"Mn1": 4.0, "Mn2": 4.0}, "chief_couplings": [{"pair": "Mn1–Mn2", "distance_Å": 3.75, "neighbours": 4, "J_meV": 0.53}, {"pair": "Mn1–Mn2", "distance_Å": 6.42, "neighbours": 4, "J_meV": 2.01}, {"pair": "Mn1–Mn1", "distance_Å": 5.2, "neighbours": 4, "J_meV": 0.88}, {"pair": "Mn1–Mn1", "distance_Å": 6.54, "neighbours": 8, "J_meV": 0.2}, {"pair": "Mn1–Mn1", "distance_Å": 7.36, "neighbours": 4, "J_meV": 0.46}, {"pair": "Mn2–Mn2", "distance_Å": 5.2, "neighbours": 4, "J_meV": -0.46}, {"pair": "Mn2–Mn2", "distance_Å": 6.54, "neighbours": 8, "J_meV": 0.01}, {"pair": "Mn2–Mn2", "distance_Å": 7.36, "neighbours": 4, "J_meV": 1.86}]}, "structure": {"cell": {"a": 5.205, "c": 10.812}, "sites": [["Ce", "2a", 0, 0, 0], ["Mn", "2b", 0, 0, 0.5], ["Mn", "2c", 0, 0.5, 0.25], ["U", "2d", 0, 0.5, 0.75], ["O", "8g", 0.1648, 0.2837, 0.5743], ["O", "8g", 0.1864, 0.7821, 0.1869]], "relaxed_in": "r²SCAN+U (U = 1 eV on Ce, 1.7 eV on Mn and 1 eV on uranium)", "starting_structure": "a calculated one from the Alexandria database"}, "ground_state": {"method": "r²SCAN+U", "program": "dft", "energy_above_hull_meV_per_atom": 155, "magnetic_order": "ferromagnetic"}, "notes_on_the_results": {"notes": ["They are fitted to E = −Σ J e·e over pairs of unit vectors, so a positive J favours parallel spins. There are 8 couplings, out to 7.4 Å, which take in those of longer bonds. The fit has no separate term for one bond within that reach, at 6.42 Å, so its coupling is either missing or taken in by others. The fit misses the energies by 0.01 meV per spin, where those energies span 12 meV per spin.", "All of one atom's couplings add up to: Mn1 +17.1, Mn2 +15.8 meV.", "In the model this order is stable against every small turn, so no spiral, canting or other order lies lower.", "The magnons are from linear spin-wave theory without anisotropy. Their stiffness is the geometric mean of three principal values that run from 25 to 71 meV Å²."]}, "run_times": {"this_property": ["r²SCAN+U single point, 2 runs (12 atoms, 128 k-points, spin-polarised): 63 s each on 4 vCPUs (Intel Xeon).", "r²SCAN+U single point, 13 runs (24 atoms, spin-polarised): from 60 s (64 k-points) to 2.8 min (80 k-points) on 16 vCPUs (Intel Xeon), summing to 25 min.", "UppASD, classical Heisenberg Monte Carlo temperature scan with the model's ground state and spin waves (2 spins and 24 couplings per cell, supercells of some thousands of spins): 31 s on 16 vCPUs (AMD EPYC).", "Together these used 6.9 vCPU-hours."]}}